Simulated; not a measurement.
{"formula": "Cs4HI2Br", "space_group": "P2/m", "property": "Bader charges", "method": {"name": "r²SCAN+rVV10, with Bader's analysis of the density", "program": "our DFT code", "known_error": "In our tests on over 100 crystals, our DFT code's and VASP's mean charges of an element differed by 0.01 e in the median, and by about 0.3 e at most, in perchlorates, where our DFT code's match a calculation with all the electrons."}, "notes": ["A Bader charge is not an oxidation state: in a salt it's usually smaller, and in an alloy it also counts how the atoms share the space.", "Our own script averages the atoms' charges, and gives any maximum of the density on a bond between two like atoms of a non-metal or metalloid to those atoms.", "The values leave out spin–orbit coupling.", "The remaining notes are on the crystal's structure and ground state.", "The gap in r²SCAN+rVV10 is typically 20 to 30% too narrow, by our tests."], "values": {"mean_charges_e": {"Cs": 0.81, "H": -0.78, "I": -0.81, "Br": -0.83}, "mean_basin_volumes_Å3": {"Cs": 42.8, "H": 27.8, "I": 62.7, "Br": 47.2}}, "structure": {"cell": {"a": 8.895, "b": 5.139, "c": 8.941, "beta": 109.24}, "sites": [["Cs", "2m", 0.2446, 0, 0.7797], ["Cs", "2n", 0.2274, 0.5, 0.2157], ["H", "1a", 0, 0, 0], ["I", "1f", 0, 0.5, 0.5], ["I", "1g", 0.5, 0, 0.5], ["Br", "1e", 0.5, 0.5, 0]], "relaxed_in": "r²SCAN+rVV10", "starting_structure": "a calculated one from the Alexandria database"}, "ground_state": {"method": "r²SCAN+rVV10", "program": "our DFT code", "energy_above_hull_meV_per_atom": 61, "magnetic_order": "none"}, "notes_on_the_results": {"notes": ["The basins leave out 4% of the cell, where the density is under 0.001 electrons per bohr³."]}, "run_times": {"this_property": ["Our DFT code, r²SCAN+rVV10 single point with Bader charges (8 atoms, 120 k-points): 44 s on 4 vCPUs (Intel Xeon)."]}}